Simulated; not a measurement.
{"formula": "Ca2Rh4Sb3As", "space_group": "P-4m2", "property": "Mössbauer parameters", "of": {"nucleus": "121Sb"}, "method": {"name": "r²SCAN", "program": "dft", "known_error": "In our tests its isomer shifts missed 16 measured ones by 0.5 mm/s on average, and its quadrupole couplings missed 83 measured ones of various elements, three of them Sb's, by 10% in the median."}, "notes": ["The parameters are for atoms at rest. Velocities are for the γ ray of 37.13 keV. The coupling is eQVzz, for the ground level's tabulated quadrupole moment Q of −543 mb (Stone, IAEA, INDC(NDS)-0833, 2021). A site's number counts its element's sites in the structure's order.", "The isomer shift is against InSb, from the density at the nucleus by a straight line that is fitted to the measured shifts of 16 sites. In our tests that line put InSb itself at +0.47 mm/s, and not at zero. How well it ranks similar crystals hasn't been tested.", "Spin–orbit coupling is left out, which can move the gradients at and beside Sb. In our tests it moved some heavy elements' by next to nothing, and Bi's in Bi₂Se₃ by over half."], "structure": {"cell": {"a": 4.408, "c": 10.551}, "sites": [["Ca", "2g", 0, 0.5, 0.2578], ["Rh", "1a", 0, 0, 0], ["Rh", "1b", 0.5, 0.5, 0], ["Rh", "2g", 0, 0.5, 0.6206], ["Sb", "1c", 0.5, 0.5, 0.5], ["Sb", "2g", 0, 0.5, 0.8644], ["As", "1d", 0, 0, 0.5]], "relaxed_in": "r²SCAN", "starting_structure": "a calculated one from the Alexandria database"}, "values": {"sites": {"Sb1": {"isomer_shift_mm_per_s": 1.3, "quadrupole_coupling_mm_per_s": 7.55, "Vzz_1e21_V_per_m2": -17.2, "asymmetry": 0, "Vzz_axis": "along c"}, "Sb2": {"isomer_shift_mm_per_s": 1.93, "quadrupole_coupling_mm_per_s": 2.99, "Vzz_1e21_V_per_m2": -6.83, "asymmetry": 0.07, "Vzz_axis": "along c (towards a neighbouring Rh)"}}, "mean_isomer_shift_mm_per_s": 1.72}, "ground_state": {"method": "r²SCAN", "program": "dft", "energy_above_hull_meV_per_atom": 64, "magnetic_order": "none"}, "notes_on_the_results": {"notes": ["By Löwdin's projections, Sb1's valence shell holds 1.53 s and 3.34 p electrons, of which the p orbital along the axis of Vzz holds 1.29 electrons, and the two across it 1.03 each on average; Sb2's valence shell holds 1.53 s and 3.49 p electrons, of which the p orbital along the axis of Vzz holds 1.16 electrons, and the two across it 1.17 each on average. These counts move charge from anions to cations, so they compare only between sites with like neighbours, and to about 0.03 electron. In our tests such counts followed large changes of a gradient, but not always those of about 10%. In a few test crystals an s electron was worth about −19 mm/s of shift, and a p electron +1."]}, "run_times": {"this_property": ["r²SCAN single point with electric field gradients, 2 runs (10 atoms): 11 s (968 k-points) and 26 s (1,960 k-points) on 16 vCPUs (AMD EPYC).", "r²SCAN single point (10 atoms, 432 k-points): 44 s on 4 vCPUs (AMD EPYC).", "Together these used 13 vCPU-minutes."]}}